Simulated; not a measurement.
{"formula": "AgMgInF6", "space_group": "P4_2nm", "property": "point defect", "of": {"defect": "Al on Mg's site"}, "method": {"name": "r²SCAN supercell at one k-point, searched from several starting structures in PBEsol, corrected for its size, and set against HSE06's band edges", "program": "VASP 6.6.1, with our DFT code for the band edges and the permittivity, and pydefect 0.10.1 for the correction"}, "notes": ["Charges from +1 to −1 were calculated, in a supercell of 72 atoms whose images lie 10.1 Å apart. There, at one mean-value k-point, away from Γ, VASP relaxed eleven defect structures with PBEsol, and then, with r²SCAN, the best at each charge that the defect held. A relaxation stops, often at its first step in the second functional, once it is predicted to gain under 4 meV more in the first or 8 meV in the second, and that gain is counted. One that runs out of steps may have up to 50 meV left. The size correction (after Kumagai and Oba) uses a static permittivity of 5.4 to 6.4 by axis.", "The remaining notes are on the crystal's structure and ground state.", "r²SCAN puts Cu's and Ag's filled d levels too high, so such a compound's gap is typically 1 to 2 eV too narrow, and can close."], "caution": "Some of these results are doubtful; see the notes after them.", "values": {"host_band_gap_eV": 3.61, "stable_charges": [1, 0], "further_charges_may_be_stable": true, "transition_levels": [{"charges": "+1/0", "above_valence_band_eV": null, "below_conduction_band_eV": null}], "formation_energy_with_fermi_level_at_valence_band_top_eV": {"+1": -0.33, "0": null, "-1": 5.99}, "formation_energy_with_fermi_level_in_mid_gap_eV": 1.47, "growth_for_these_energies": {"favours_the_defect": "most", "chemical_potentials_from_elements_at_0_K_eV": {"Al": -8.65, "Mg": -6.88}, "in_equilibrium_with": ["the phases into which the crystal would decompose, in its place", "solid InF₃ from the Materials Project", "solid MgF₂ from the Materials Project", "solid Ag₂InF₅ from Alexandria", "solid Ag₂F from the Materials Project", "solid Ag₂MgAlF₇ from our own calculations"]}, "unpaired_electrons": {"+1": 0, "0": 1}}, "structure": {"cell": {"a": 5.036, "c": 9.84}, "sites": [["Ag", "2a", 0, 0, 0], ["Mg", "2a", 0, 0, 0.3309], ["In", "2a", 0, 0, 0.6697], ["F", "4c", 0.1721, 0.1721, 0.4954], ["F", "4c", 0.2102, 0.2102, 0.1954], ["F", "4c", 0.2222, 0.2222, 0.8083]], "relaxed_in": "r²SCAN", "starting_structure": "a calculated one from the Alexandria database"}, "ground_state": {"method": "r²SCAN", "program": "our DFT code", "energy_above_hull_meV_per_atom": 39, "magnetic_order": "none"}, "notes_on_the_results": {"notes": ["Aligned by the mean electrostatic potential, HSE06's valence-band top lies 1.09 eV below r²SCAN's, and its conduction-band bottom 0.49 eV above r²SCAN's, whose gap is 2.03 eV with the supercell's settings. Unless it is said below, a deep level stays put while those edges move, so its depth changes by that edge's shift.", "It isn't known whether the defect can turn negative.", "At a charge of +1, it has 6 F at 1.83 to 1.85 Å, where Mg had 6 F at 1.99 to 2.03 Å. At a charge of 0 the defect has the localised electron. 52% of its orbital is on one In, with 13% in all on two F nearby. The In's 6 bonds to F, of 2.07 to 2.21 Å, lengthen by between 0.11 and 0.27 Å.", "At a charge of −1 it or the atoms near it can rearrange, but the best such structure that was found misses being stable by 0.22 eV where it comes nearest: it has 6 F at 1.73 to 1.89 Å, where Mg had 6 F at 1.99 to 2.03 Å, and lies 0.3 Å off the site, and 2 F atoms have moved 0.8 to 1.0 Å off their sites.", "These energies put the crystal 39 meV per atom above its competing phases of other formulas, so it is taken as level with them, which narrows the chemical potentials' range or fixes them.", "The following capture's numbers are only for information, and aren't settled, since the energy of one of its two charges isn't. At a charge of 0 the defect can capture a hole from the valence-band top, which frees 2.49 eV. The atoms then move, by 3.8 amu^½ Å in mass-weighted distance, and give 1.49 eV to phonons, so the emission peaks at 1.00 eV. Of that relaxation, 0.44 eV is the correction for the cell's size, mostly for the ions' polarisation beyond it. The motion and its forces are only those within the cell. By the forces that set off that motion, the phonons' mean energy is 47 meV, and so the Huang–Rhys factor is 32. That makes the band 0.62 eV wide at half its height in the cold, and 0.73 eV at 300 K. The two states' parabolas cross 0.17 eV up, which is the classical barrier to capture without light. Any error in HSE06's gap passes into these energies.", "At a charge of −1 the extra electrons spread widely from each of the search's usual starting structures that settled in PBEsol, whose conduction band lies too low. So four distorted starting structures were relaxed again at a k-point where that band lies 0.74 eV higher. The lowest structure that kept those electrons localised was relaxed in r²SCAN at the usual k-point, and kept them there too.", "At a charge of 0 the electron is loosely trapped. In our tests such ones came out up to 1.1 eV deeper than in HSE06, so that charge's energy and levels aren't settled.", "These numbers aren't settled, and are only for information. With the Fermi level at the valence-band top, the formation energy came out at 2.15 eV at a charge of 0. A localised carrier's energy is from an orbital of the distorted cell without it, and moves with its band edge from r²SCAN to HSE06. Counted from the valence-band top, the runs put the level (+1/0) at 2.49 eV.", "F₂ is taken as no richer than at 1000 K and 1 bar, and all else is at 0 K. With the Fermi level less than 0.33 eV above the valence-band top its energy is below zero, so it would form until it had pushed the Fermi level back.", "Only the nearest neighbours are listed, so longer bonds may be left out. HSE06 often makes so wide a gap too narrow, by a few tenths of an eV or, in the widest, by over 2 eV, so levels may lie further from one edge or both than is given, and one just inside the true gap may be missed. The edges' error also passes into the formation energies of charged states, and of those with a shallow or localised carrier."], "on_the_method": {"known_error": "Twenty donors' levels were 0.15 eV from measured ones on average, but the seven deeper than 0.1 eV were 0.4 off and the worst 1.4; formation energies were 0.5 eV off for Schottky and Frenkel pairs, nearly all in halides, and a like calculation of neutral oxygen vacancies was 0.8 eV off."}}, "run_times": {"this_property": ["Our DFT code, r²SCAN single point (18 atoms, 75 k-points): 11 s on 4 vCPUs (AMD EPYC).", "Our DFT code, HSE06 single point with band energies (18 atoms, 75 k-points, bands at 1 k-point): 77 s on 16 vCPUs (AMD EPYC).", "Our DFT code, r²SCAN single point with band energies (18 atoms, 64 k-points, bands at 4 k-points): 13 s on 4 vCPUs (AMD EPYC).", "Our DFT code, r²SCAN DFPT Γ-point phonons, permittivity and Born charges with their ground state (18 atoms, 64 k-points, further k-points of its own for the field's response): 54 s on 16 vCPUs (AMD EPYC).", "pydefect, finite-size charge corrections, 17 runs: 2 to 4 s each on 4 vCPUs (AMD EPYC), summing to 39 s.", "Its runs, timed or not, include those on the perfect crystal, and any on an element, but not those behind its hull of competing phases."]}}